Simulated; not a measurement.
{"formula": "YSc2Al6", "space_group": "P6/mmm", "property": "Bader charges", "method": {"name": "r²SCAN, with Bader's analysis of the density", "program": "our DFT code", "known_error": "In our tests on over 100 crystals, our DFT code's and VASP's mean charges of an element differed by 0.01 e in the median, and by about 0.3 e at most, in perchlorates, where our DFT code's match a calculation with all the electrons."}, "notes": ["A Bader charge is not an oxidation state: in a salt it's usually smaller, and in an alloy it also counts how the atoms share the space.", "Our own script averages the atoms' charges, and gives any maximum of the density on a bond between two like atoms of a non-metal or metalloid to those atoms.", "Electrons between the atoms, as in an electride, count as an atom's unless the density has a maximum there."], "values": {"mean_charges_e": {"Y": 1.33, "Sc": 1.37, "Al": -0.68}, "mean_basin_volumes_Å3": {"Y": 16.0, "Sc": 12.6, "Al": 21.8}}, "structure": {"cell": {"a": 7.786, "c": 3.279}, "sites": [["Y", "1a", 0, 0, 0], ["Sc", "2c", "1/3", "2/3", 0], ["Al", "6k", 0.3366, 0, 0.5]], "relaxed_in": "r²SCAN", "starting_structure": "a calculated one from the Alexandria database"}, "ground_state": {"method": "r²SCAN", "program": "our DFT code", "energy_above_hull_meV_per_atom": 57, "magnetic_order": "none"}, "run_times": {"this_property": ["Our DFT code, r²SCAN single point with Bader charges (9 atoms, 735 k-points): 16 s on 4 vCPUs (AMD EPYC)."]}}